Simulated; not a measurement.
{"material": "amorphous SiO₂/largely crystalline HfO₂ with an oxide layer of 75% Ba and 25% Pb", "family": "dipole layers between amorphous silica and largely crystalline hafnia", "design": {"dopant": "Pb", "codopant": "Ba", "share": 75}, "added_cations_1e14_per_cm2": {"Ba": 5.44, "Pb": 1.81}, "method": "Learned potentials made this structure. NEP89 quenched the two films, and PET-MAD relaxed them, and then, with every mass set to 25 u, melted the middle of the stack at 5000 K, held it at 3200 K for 4.5 ps, cooled it to 1400 K in 9 ps and then to 100 K, and relaxed it. r²SCAN at 500 eV (PAW, Γ point, dipole correction) then relaxed it for up to 12 steps, towards 0.12 eV/Å. Atoms tagged 0 stayed where the potentials put them, and those tagged 2 moved as one body. The undoped stacks' and crystalline oxides' values were calculated beforehand in the DFT code, with the same PAW files. A threshold shift is the vacuum step of a blank, which is the same stack with a layer of HfO₂, less this stack's.", "check_against_measurements": "This method missed its check: for six elements, differences between mean shifts were 0.32 V off, where 0.25 was allowed and predicting no change gives 0.44. That supports a large change's direction, and not its size. The other quantities are unchecked. No measured shift was compared for Ba. No measured shift was compared for Pb.", "limits": "There is no silicon channel, gate metal or fixed charge, and the layer was put at the interface by hand. The potentials have no explicit long-range electrostatics. PET-MAD's energies favour large dipoles more than r²SCAN's do, so it probably exaggerates differences between layers. The slab's free faces can set its gap. The melt's height is fixed by an assumed volume for each oxide, which the added thickness mostly repeats.", "note": "This is one small glass. Its step scatters from glass to glass by 0.6 to 1.2 V, depending on the layer, so only the mean of many is a prediction. A state's shares are as the DFT code divides it among the atoms, and another division would give other shares.", "zero_of_the_shifts": "The blank only adds HfO₂ to HfO₂, which should shift nothing, yet its vacuum step lies 0.26 ± 0.05 V from that of the stack with no layer, for an unknown cause. So the zero of these shifts is unsure by about that much, and those from the blank were mostly more negative than the measured ones.", "threshold_shift_of_all_cells_V": {"mean": -1.368, "standard_error": 0.085, "cells": 128, "mean_from_the_stack_with_no_layer": -1.103}, "r2SCAN": {"vacuum_step_hafnia_less_silica_eV": 0.527, "slab_gap_eV": 3.463, "highest_filled_state_shares": {"O": 0.77, "Si": 0.01, "Hf": 0.02, "Ba": 0.04, "Pb": 0.18}, "lowest_empty_state_shares": {"O": 0.7, "Si": 0.24, "Hf": 0.0, "Ba": 0.04, "Pb": 0.02}, "threshold_shift_V": -1.922, "largest_force_left_eV_per_angstrom": 0.261, "dopants": {"Ba": {"effective_coordination_number": 4.86, "oxygen_bond_angstrom": 2.657, "share_of_its_oxygens_on_Si": 0.3, "share_of_its_oxygens_on_Hf": 0.65}, "Pb": {"effective_coordination_number": 2.77, "oxygen_bond_angstrom": 2.313, "share_of_its_oxygens_on_Si": 0.5, "share_of_its_oxygens_on_Hf": 0.33}}, "Si_O_Si_bridges": 44, "oxygens_on_one_Si": 8, "O_O_bonds": 0}, "structure_from_the_learned_potentials": {"cell_angstrom": [10.5, 10.5, 30.0], "elements": "O O Si O Si O O O O O Si Si O O O O O O O Si O O Si O O O O O Si O O O O Si O Si O Si O O Si O O O Si O O O Si O Si Si Si Si Si O O O O O O O O O Si Si Si Si O Si O Si O O O Hf O O O O O O O Hf Hf O O O O O Hf Hf O O O O O O Hf Hf O O Hf O Hf O O Hf Hf O Hf Hf O O Hf O Hf O O Hf O O O O O O Hf O Hf O O Hf O O O Hf O Hf Hf O O Hf Hf O O Ba O Ba Ba Pb Ba O O Ba O O O O Pb Ba", "tags": "1110110010000111110001001100101010111010100110110100000000110000011111112122121211122221112122111121111112211221122212222121222211221112112221121111111111111111", "positions_angstrom": [[0.887, 8.973, 16.307], [10.268, 4.746, 9.702], [1.198, 0.733, 9.341], [2.556, 7.418, 8.829], [0.13, 10.341, 15.778], [8.271, 1.739, 13.554], [2.048, 0.667, 8.002], [3.734, 3.728, 6.068], [1.277, 9.693, 9.94], [0.396, 8.59, 7.784], [4.088, 7.032, 8.479], [5.14, 9.681, 6.95], [4.251, 5.845, 7.391], [4.273, 1.835, 13.24], [4.751, 0.192, 11.217], [7.912, 4.129, 12.478], [0.178, 7.374, 10.038], [0.586, 5.882, 12.036], [7.866, 5.01, 7.679], [4.957, 4.532, 6.753], [5.914, 10.472, 8.151], [8.14, 0.0, 9.603], [1.022, 4.642, 8.642], [4.654, 8.32, 7.689], [8.863, 2.071, 10.989], [6.365, 8.82, 10.253], [7.579, 8.41, 7.98], [7.849, 2.363, 8.419], [2.527, 3.228, 10.723], [9.134, 9.117, 5.908], [1.708, 1.854, 10.391], [1.551, 3.405, 7.73], [7.091, 4.372, 10.02], [1.189, 8.236, 9.132], [6.69, 9.648, 12.785], [10.151, 6.02, 10.735], [4.617, 8.167, 11.999], [7.139, 3.821, 8.499], [3.342, 5.945, 12.045], [9.204, 5.132, 5.536], [1.98, 5.325, 12.7], [6.347, 9.361, 5.874], [3.873, 10.435, 6.276], [2.266, 4.522, 9.735], [5.65, 9.382, 11.616], [7.524, 7.031, 5.793], [6.043, 5.906, 11.974], [2.03, 3.731, 12.203], [2.306, 0.413, 6.418], [4.075, 2.792, 10.748], [7.704, 5.474, 6.131], [7.001, 9.549, 8.974], [0.225, 5.644, 5.924], [2.143, 3.384, 6.188], [7.676, 8.526, 6.355], [5.615, 3.677, 7.97], [6.231, 4.824, 5.724], [2.024, 1.841, 5.685], [4.765, 6.569, 9.851], [10.224, 1.241, 8.905], [0.423, 7.21, 5.468], [0.58, 5.734, 7.518], [1.295, 9.807, 5.753], [1.266, 4.502, 5.359], [0.193, 8.676, 6.193], [4.668, 6.645, 11.47], [7.372, 5.193, 11.371], [8.744, 1.492, 9.47], [8.601, 6.25, 11.159], [7.852, 2.512, 12.232], [6.392, 2.144, 11.669], [4.828, 1.74, 11.757], [9.219, 6.756, 22.806], [2.216, 10.405, 18.766], [7.469, 9.508, 24.579], [5.722, 8.22, 24.2], [3.923, 0.123, 21.018], [2.224, 4.236, 22.616], [3.623, 10.403, 16.215], [3.973, 1.826, 24.638], [5.604, 5.148, 18.841], [5.663, 10.293, 18.656], [6.407, 2.595, 16.106], [9.226, 2.977, 24.204], [0.471, 0.392, 23.105], [5.727, 4.228, 22.619], [0.475, 1.826, 24.633], [3.356, 3.88, 16.332], [0.563, 0.184, 20.9], [4.012, 2.941, 20.336], [9.22, 8.22, 24.198], [9.351, 9.438, 20.484], [3.966, 9.51, 24.574], [7.47, 7.068, 24.626], [0.278, 3.924, 15.932], [2.141, 7.862, 18.984], [3.994, 5.416, 20.994], [4.036, 7.471, 17.31], [7.471, 5.637, 23.1], [5.686, 4.029, 20.56], [7.491, 10.18, 20.96], [2.395, 5.331, 19.025], [5.591, 9.514, 20.424], [1.875, 2.854, 18.54], [2.269, 9.282, 20.537], [3.968, 7.07, 24.626], [3.971, 4.265, 24.572], [2.244, 3.92, 20.451], [0.626, 1.187, 18.934], [0.467, 9.511, 24.57], [3.97, 5.639, 23.1], [7.484, 6.262, 18.937], [7.446, 5.407, 20.98], [7.475, 1.824, 24.641], [3.972, 0.392, 23.112], [0.473, 4.267, 24.567], [1.733, 4.389, 17.217], [5.725, 9.478, 22.621], [2.222, 6.758, 22.802], [5.726, 2.974, 24.206], [2.224, 1.506, 22.818], [9.275, 5.127, 18.985], [5.721, 6.752, 22.809], [0.482, 8.155, 20.769], [2.219, 9.482, 22.616], [9.223, 4.231, 22.616], [2.224, 2.978, 24.202], [5.724, 1.503, 22.824], [2.686, 9.012, 17.19], [7.369, 2.959, 20.155], [9.222, 1.507, 22.82], [7.473, 0.389, 23.113], [0.534, 5.36, 20.93], [8.991, 7.761, 19.257], [1.873, 5.507, 14.26], [2.22, 8.222, 24.195], [6.132, 7.688, 19.484], [4.091, 6.742, 19.226], [0.47, 5.641, 23.094], [7.476, 4.264, 24.574], [9.215, 9.482, 22.619], [9.079, 3.907, 20.547], [0.389, 6.667, 19.333], [0.472, 7.071, 24.622], [0.509, 1.051, 16.84], [2.081, 2.251, 14.545], [8.996, 10.202, 15.617], [9.276, 9.929, 12.77], [5.684, 0.492, 14.796], [8.588, 2.351, 15.872], [4.401, 1.816, 17.981], [0.641, 0.195, 14.281], [0.237, 2.771, 20.325], [7.534, 9.164, 17.406], [9.429, 0.109, 18.868], [7.413, 6.507, 17.023], [0.757, 6.244, 17.304], [3.974, 8.15, 20.641], [10.311, 6.042, 15.314], [5.534, 5.093, 15.9]]}, "structure_after_r2SCAN": {"cell_angstrom": [10.5, 10.5, 30.0], "elements": "O O Si O Si O O O O O Si Si O O O O O O O Si O O Si O O O O O Si O O O O Si O Si O Si O O Si O O O Si O O O Si O Si Si Si Si Si O O O O O O O O O Si Si Si Si O Si O Si O O O Hf O O O O O O O Hf Hf O O O O O Hf Hf O O O O O O Hf Hf O O Hf O Hf O O Hf Hf O Hf Hf O O Hf O Hf O O Hf O O O O O O Hf O Hf O O Hf O O O Hf O Hf Hf O O Hf Hf O O Ba O Ba Ba Pb Ba O O Ba O O O O Pb Ba", "tags": "1110110010000111110001001100101010111010100110110100000000110000011111112122121211122221112122111121111112211221122212222121222211221112112221121111111111111111", "positions_angstrom": [[0.817, 8.068, 16.245], [10.3, 4.73, 9.724], [1.209, 0.725, 9.349], [2.556, 7.418, 8.829], [0.253, 9.547, 15.786], [8.596, 1.629, 13.551], [2.048, 0.667, 8.002], [3.734, 3.728, 6.068], [1.288, 9.686, 9.934], [0.396, 8.59, 7.784], [4.088, 7.032, 8.479], [5.14, 9.681, 6.95], [4.251, 5.845, 7.391], [4.007, 1.651, 13.215], [4.838, 0.169, 11.185], [7.931, 4.057, 12.524], [0.183, 7.351, 10.031], [0.645, 5.884, 12.057], [7.866, 5.01, 7.679], [4.957, 4.532, 6.753], [5.914, 10.472, 8.151], [8.135, -0.0, 9.588], [1.022, 4.642, 8.642], [4.654, 8.32, 7.689], [8.791, 2.08, 10.981], [6.387, 8.764, 10.224], [7.579, 8.41, 7.98], [7.849, 2.363, 8.419], [2.608, 3.216, 10.679], [9.134, 9.117, 5.908], [1.79, 1.831, 10.364], [1.551, 3.405, 7.73], [7.114, 4.339, 10.03], [1.189, 8.236, 9.132], [6.671, 9.527, 12.8], [10.191, 6.0, 10.772], [4.609, 8.133, 11.967], [7.139, 3.821, 8.499], [3.37, 5.89, 12.142], [9.204, 5.132, 5.536], [1.99, 5.226, 12.748], [6.347, 9.361, 5.874], [3.873, 10.435, 6.276], [2.319, 4.51, 9.687], [5.678, 9.325, 11.583], [7.524, 7.031, 5.793], [6.065, 5.867, 11.954], [2.018, 3.692, 12.114], [2.306, 0.413, 6.418], [4.159, 2.776, 10.78], [7.704, 5.474, 6.131], [7.001, 9.549, 8.974], [0.225, 5.644, 5.924], [2.143, 3.384, 6.188], [7.676, 8.526, 6.355], [5.615, 3.677, 7.97], [6.231, 4.824, 5.724], [2.024, 1.841, 5.685], [4.726, 6.534, 9.86], [10.231, 1.247, 8.948], [0.423, 7.21, 5.468], [0.58, 5.734, 7.518], [1.295, 9.807, 5.753], [1.266, 4.502, 5.359], [0.193, 8.676, 6.193], [4.667, 6.586, 11.49], [7.402, 5.118, 11.411], [8.734, 1.492, 9.486], [8.636, 6.183, 11.204], [7.915, 2.419, 12.35], [6.374, 2.087, 12.013], [4.81, 1.684, 11.847], [9.374, 5.544, 22.891], [2.219, 9.174, 18.773], [7.625, 8.296, 24.664], [5.877, 7.007, 24.284], [4.067, -1.036, 21.055], [2.379, 3.024, 22.701], [3.759, 8.774, 16.443], [4.128, 0.614, 24.723], [5.784, 3.984, 18.908], [5.919, 9.208, 18.802], [6.212, 1.256, 16.096], [9.381, 1.765, 24.289], [0.626, -0.82, 23.19], [5.882, 3.015, 22.704], [0.63, 0.614, 24.718], [3.163, 2.799, 16.224], [0.709, -0.985, 20.982], [4.181, 1.784, 20.339], [9.375, 7.008, 24.283], [9.49, 8.29, 20.569], [4.122, 8.298, 24.659], [7.626, 5.856, 24.711], [0.24, 3.173, 16.032], [2.331, 6.691, 19.163], [4.142, 4.22, 21.057], [4.015, 6.002, 17.381], [7.626, 4.425, 23.184], [5.873, 2.836, 20.619], [7.65, 9.007, 21.07], [2.46, 4.194, 19.14], [5.762, 8.337, 20.515], [1.974, 1.752, 18.638], [2.434, 8.159, 20.622], [4.124, 5.858, 24.71], [4.126, 3.053, 24.656], [2.402, 2.742, 20.531], [0.713, 0.043, 19.011], [0.622, 8.299, 24.655], [4.125, 4.427, 23.184], [7.647, 5.149, 18.986], [7.599, 4.25, 21.033], [7.63, 0.612, 24.725], [4.127, -0.82, 23.196], [0.628, 3.054, 24.652], [1.727, 3.331, 17.343], [5.88, 8.266, 22.706], [2.377, 5.546, 22.886], [5.881, 1.762, 24.291], [2.379, 0.294, 22.902], [9.478, 4.016, 19.043], [5.876, 5.54, 22.894], [0.62, 6.994, 20.877], [2.374, 8.27, 22.701], [9.379, 3.019, 22.701], [2.379, 1.766, 24.287], [5.88, 0.291, 22.909], [2.552, 7.534, 17.244], [7.553, 1.802, 20.217], [9.377, 0.294, 22.905], [7.628, -0.823, 23.198], [0.662, 4.168, 21.04], [9.117, 6.635, 19.348], [1.826, 5.169, 14.305], [2.375, 7.01, 24.28], [6.257, 6.548, 19.5], [4.244, 5.551, 19.37], [0.626, 4.429, 23.179], [7.631, 3.052, 24.659], [9.37, 8.269, 22.704], [9.246, 2.776, 20.626], [0.532, 5.534, 19.503], [0.627, 5.858, 24.706], [0.571, 0.157, 16.948], [1.59, 1.993, 14.187], [9.09, 9.511, 15.552], [9.236, 9.603, 12.894], [4.867, -0.322, 14.667], [8.383, 1.386, 16.029], [4.319, 0.421, 18.094], [0.817, -0.472, 14.338], [0.335, 1.588, 20.417], [7.672, 8.171, 17.392], [9.541, -1.051, 18.932], [7.585, 5.383, 17.066], [1.003, 5.414, 17.396], [4.142, 6.991, 20.754], [10.241, 5.338, 15.596], [5.421, 4.045, 16.137]]}, "run_times": ["melt and quench of 2 cells with the learned potential PET-MAD, 64 runs (160 atoms): 2,989 to 5,808 s each on 4 vCPUs (AMD EPYC, Intel Xeon).", "r²SCAN relaxation, 128 runs (160 atoms): 133 to 1,210 s each on 16 vCPUs (AMD EPYC, Intel Xeon).", "HSE06 single point, 4 runs (160 atoms): 426 to 1,100 s each on 16 vCPUs (AMD EPYC, Intel Xeon)."]}